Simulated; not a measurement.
{"formula": "TlBiS2", "space_group": "R-3m", "property": "point defect", "of": {"defect": "S vacancy"}, "method": {"name": "DD-RSH-CAM supercell at one k-point, with the atoms held where r²SCAN+rVV10 left them after a search in PBEsol, and corrected for its size", "program": "VASP 6.6.1, with our DFT code for the band gap and the permittivities, our DFT code for the step to the valence-band top, and pydefect 0.10.1 for the correction", "known_error": "Seven anion vacancies' levels were 0.2 eV from measured ones on average. Any check of this hybrid's levels against measurement, here or in the notes, used r²SCAN's step from the supercell's highest filled level to the valence-band top. None was repeated with the hybrid's own step, which is used here. That step is calculated in our DFT code, and is taken to be the same in VASP."}, "notes": ["Charges from +2 to 0 were calculated, in a supercell of 48 atoms whose images lie 11.3 Å apart. There, at one mean-value k-point, away from Γ, VASP relaxed seven defect structures with PBEsol, and then, with r²SCAN+rVV10, the best at each charge that the defect held. A relaxation stops, often at its first step in the second functional, once it is predicted to gain under 4 meV more in the first or 8 meV in the second, and that gain is counted. One that runs out of steps may have up to 50 meV left. The size correction (after Kumagai and Oba) uses a static permittivity of 63 to 101 by axis.", "The remaining notes are on the crystal's structure and ground state.", "The ground state's two gaps alone don't show whether spin–orbit coupling has inverted the bands.", "Without spin–orbit coupling, the gap in r²SCAN+rVV10 of a compound of Pb, Bi or Po can be far wider than the real one, as it is in PbTe and Bi₂Te₃.", "With spin–orbit coupling a gap in r²SCAN+rVV10 is usually too narrow, unless the bands are inverted, so it needn't be nearer the real one than the gap without."], "caution": "Some of these results are doubtful; see the notes after them.", "values": {"host_band_gap_eV": 0.68, "stable_charges": [2, 0], "further_charges_may_be_stable": true, "transition_levels": [{"charges": "+2/0", "above_valence_band_eV": 0.56, "below_conduction_band_eV": 0.11}]}, "structure": {"cell": {"a": 4.095, "c": 22.098}, "sites": [["Tl", "3a", 0, 0, 0], ["Bi", "3b", 0, 0, 0.5], ["S", "6c", 0, 0, 0.2376]], "relaxed_in": "r²SCAN+rVV10", "starting_structure": "a measured one from the Crystallography Open Database"}, "ground_state": {"method": "r²SCAN+rVV10", "program": "our DFT code", "energy_above_hull_meV_per_atom": 0, "magnetic_order": "none"}, "notes_on_the_results": {"notes": ["VASP then ran DD-RSH-CAM on three of the defect's structures and on the perfect cell, with the atoms held. Those are the states that were stable in r²SCAN or might become so, and the hybrid hasn't tested any other charge. The valence-band top is the perfect cell's highest level, moved by DD-RSH-CAM's own step from its k-point to the true top, and the gap of 0.7 eV is DD-RSH-CAM's by our DFT code. These values leave out spin–orbit coupling, which narrows the ground state's gap by 0.52 eV. The step from the perfect cell's highest filled level to the valence-band top is 0.62 eV, by two DD-RSH-CAM runs in our DFT code on r²SCAN+rVV10's structures: the perfect supercell at its one k-point, and the crystal's own cell on a k-mesh. Having only one k-point shifts that level, usually downwards through the exact exchange, and counting the step from it cancels that error. DD-RSH-CAM's share of exact exchange falls from 100% at short range to 8% at long range, which is the inverse of the crystal's electronic permittivity, and is half way between at 0.4 Å.", "As the Fermi level rises through the gap, the defect's charge goes from +2 to 0. (+2/0) lies 0.56 eV above the valence-band top and 0.11 eV below the conduction-band bottom. It takes more than one electron at once (negative U), and there the charge +1 lies 0.11 eV higher by a hydrogen-like estimate. No negative state was found to be stable in the gap.", "Counting from the valence-band top, the study from r²SCAN+rVV10's energies, in HSE06's gap of 0.8 eV, has (+2/0) at 0.53 eV. That puts (+2/0) 0.30 eV below HSE06's conduction-band bottom.", "At a charge of +2, its 3 nearest Bi (at first 2.84 Å away) move about 0.05 Å outwards, and its 3 nearest Tl (at first 3.17 Å away) move about 0.05 Å inwards. At a charge of 0, its 3 nearest Bi (at first 2.84 Å away) move about 0.2 Å inwards, and its 3 nearest Tl (at first 3.17 Å away) move by under 0.05 Å on average.", "No run was made at a negative charge, since the search stops where PBEsol shows no level of the defect's own for more electrons, so such a state isn't ruled out."]}, "run_times": {"this_property": ["Our DFT code, r²SCAN DFPT permittivity and Born charges with their ground state (4 atoms, 392 k-points, further k-points of its own for the field's response): 15 s on 16 vCPUs (AMD EPYC).", "Our DFT code, RPA@r²SCAN dielectric matrix at one q-point with its ground state (4 atoms, 4 k-points, 960 empty bands, 150 eV screening cutoff): 5 s on 16 vCPUs (Intel Xeon).", "Our DFT code, DD-RSH-CAM single point (4 atoms, 196 k-points): 25 s on 16 vCPUs (Intel Xeon).", "Our DFT code, DD-RSH-CAM's screened stand-in single point with band energies (4 atoms, 196 k-points, bands at 1 k-point): 29 s on 16 vCPUs (AMD EPYC).", "Our DFT code, r²SCAN single point, 2 runs (4 atoms): 3 s (100 k-points) and 3 s (392 k-points) on 4 vCPUs (AMD EPYC).", "Our DFT code, r²SCAN single point with band energies, 2 runs (4 atoms, 256 k-points): 3 s (bands at 14 k-points) and 5 s (bands at 150 k-points) on 4 vCPUs (AMD EPYC).", "Our DFT code, HSE06 single point with band energies (4 atoms, 196 k-points, bands at 1 k-point): 44 s on 16 vCPUs (Intel Xeon).", "Our DFT code, r²SCAN single point with band energies (4 atoms, 196 k-points, bands at 4 k-points): 7 s on 4 vCPUs (Intel Xeon).", "Our DFT code, r²SCAN DFPT Γ-point phonons, permittivity and Born charges with their ground state (4 atoms, 392 k-points, further k-points of its own for the field's response): 30 s on 16 vCPUs (Intel Xeon).", "Our DFT code, r²SCAN DFPT Γ-point phonons with their ground state (4 atoms, 1,728 k-points): 38 s on 16 vCPUs (Intel Xeon).", "pydefect, finite-size charge corrections, 8 runs: 2 to 3 s each on 4 vCPUs (AMD EPYC), summing to 20 s.", "Our DFT code, DD-RSH-CAM single point of the perfect supercell for the step to the valence-band top (48 atoms, 1 k-point): 29 s on 16 vCPUs (Intel Xeon).", "Our DFT code, DD-RSH-CAM single point with band edges for the step to the valence-band top (4 atoms, 196 k-points): 18 s on 16 vCPUs (Intel Xeon).", "Its runs, timed or not, include those on the perfect crystal, and the semilocal search for the defect's structures."]}}